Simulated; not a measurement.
{"film": "TiSi2", "face": "C54-TiSi₂(131)", "precursor": "Ti(N(CH3)2)2Cl2", "co_reactants": ["SiH2Cl2"], "about": "A calculated cycle of thermal atomic layer deposition (ALD), in growth on one face of the film itself, so it says nothing of nucleation on another material. Its values are calculated, and use a measurement only where they say so. The precursor and the process may never have been tried, and volatility wasn't calculated. * marks an adsorbed species, (g) a gas and (s) a solid. Formulas show which atoms are joined, and no multiple bonds.", "caveat": "In rev-vdW-DF2's tests of this slab with Cl, CO and an adatom, a finer k-mesh than the energies' moved an energy of adsorption by up to 0.01 eV (0.8%), a wider cell (where the site was the same) by 0.008 eV (0.5%), and more held layers by 0.01 eV (0.7%), where the percentages are of those energies' mean size. By rev-vdW-DF2's static energies this ending would take up more Si even at the film's Si-poor limit, so a lone fragment here binds to a face that would probably be partly covered. The film is taken to be this form of the crystal, though it may grow in another, or be amorphous.", "series": ["Thermal ALD on C54-TiSi₂(131) with SiH2Cl2, in which the metal's precursor changes", "Thermal ALD on C54-TiSi₂(131) from Ti(N(CH3)2)2Cl2, in which the co-reactant changes", "Thermal ALD from Ti(N(CH3)2)2Cl2 and SiH2Cl2, in which the film or its face changes"], "conditions": "Ti(N(CH3)2)2Cl2 at 10 Pa for 2 s, then SiH2Cl2 at 100 Pa for 10 s, each followed by 5 s in vacuum.", "method": {"slab": "The slab was cut from the crystal at rev-vdW-DF2's lattice (a = 4.805, b = 8.267, c = 8.541 Å), and is 7.5 Å thick, with its lowest 50% of atoms held and Si and Ti outermost. In rev-vdW-DF2 its surface energy is 10% above that of the lowest face that was tried, (111), at chemical potentials midway between those of the film's equilibria with its two neighbouring solids.", "dft": "Plane-wave PAW DFT in our DFT code. Each adsorbed fragment and each step was calculated alone on a slab about 11 to 14 Å wide. Learned potentials proposed poses and paths, and rev-vdW-DF2 gave the structures and the adsorbates' harmonic vibrations. r²SCAN+rVV10, optB88-vdW and RPBE are single points on those. optB88-vdW is close kin to rev-vdW-DF2, so their agreement shows little. RPBE has no dispersion, and can leave a molecule unbound on those structures, which acts as a false barrier to its landing, so its kinetics means little for bulky precursors.", "network": "The steps were listed by rule: the loss of each ligand, the scissions of small fragments, chosen transfers of H and of ligands, and the ways to volatile products. A step outside that list may be faster. A metal complex or silane that any of our cycles doses is taken only in the pose in which it lands, even where a step makes it on the face. Some have a form that is lower by 0.2 to about 2 eV, so such a step can be far too slow. A larger ligand breaks down only by the one or two routes that a rough search with the learned potential PET-MAD found easiest, and takes H in one order. That choice matters: for one Ru precursor, adding other cycles' carbon fragments cut the growth 7 to 600 times, and the precursor's own deposition thousands of times.", "rates": "Harmonic transition-state theory, on the adsorbates' own modes less a saddle's lowest, with those under 50 cm⁻¹ raised to that, and ideal gases with their full entropy. There's no tunnelling, and equivalent paths count once. Diffusion and a molecule's landing in its adsorbed state are assumed to have no barrier. An atom joins or leaves a solid, with no barrier, as a bare adatom. On a flat face a lone one usually lies well above the solid, so the last ligand may leave more easily at a real step or island. A metal atom can also do so with one of the face's O, as at a kink, and in a further run with one halogen. Either can give etching, which may or may not be real. Where DFT's layers of a compound film's own elements, or of Al or Zn, gather into islands, atoms also pass straight between those and the solids, which can speed etching as well as growth, though a step's values are a lone adatom's. Other atoms first have to leave theirs.", "simulation": "Our own mean-field rate equations, with 15 sites a nm² and nothing fitted to measurements, ran from the clean face for up to 100 cycles. Residues can go on building up for thousands, so even a growth that isn't marked as still changing may later fall, or stop. By-products never return, one with a metal, Si or B but no C or H leaves no faster than its vapour pressure in that functional allows (where it isn't also a reactant, and the calculated solids and 100 Pa of O2 can make it up; RPBE's is often many powers of ten above the others', and can give false etching), and the face keeps its structure. In a cycle, residues stay on top and block the face, and a solid that their chemical potentials favour is only noted. The precursor was also run by itself, on the steps that all its cycles on this face share, and once more with its metal's carbides, nitrides, oxides and phosphides free to grow and one atomic layer of the film within reach. Any carbon of its own can also become graphite, with no barrier, in a third such run, and in no other. In those three its own O, and its N except on a nitride, are crowded as its other fragments are. No other solid has a surface of its own, so the model can miss the growth of an oxide that ends a real window. The cycles ended sooner only where they repeated exactly, or were very slow to integrate. Any others are marked as still changing if their deposit varied by over 5% plus 0.005 atoms a nm² in the last 30, unless they swing. A swing's mean can depend on the time steps. The metal and each calculated compound of the film's two elements can grow, with no barrier to nucleation or to mixing, though a bare metal atom reaches a compound only through its pure solid, and one atomic layer of the earlier film can react in each cycle, or in the whole of a reactant's run by itself. Many windows rest on that depth. Si or B that nothing takes up stays adsorbed, so its dose limits itself by assumption. Bare foreign adatoms that are under 1e-20 a site name no solid, unless the face also holds islands of them, or bare carbon chains.", "crowding": "A fragment's binding weakens as in DFT's layers of it, or of one with the same two or more atoms other than H, and steeply beyond the densest, which a small cell can make too sharp for a large ligand. Any other, and NH3, is raised by the layer's spreading pressure times its van der Waals footprint, and if it's volatile by at most its binding. Any attraction in DFT's layers is left out, unless single atoms gather into islands. A gas with a calculated vapour pressure counts as volatile above 1e-4 Pa, a sharp switch that can itself start or stop the growth. Only this cycle's own layers lend their curves, so another cycle on this face may crowd the same fragment differently. A molecule that may lie on top of the layer takes almost no room, so one that evaporates slowly can pile up past a layer. A metal complex's saddle is raised as its reactants are, and any other by the mean of its two sides. There are no hydrogen bonds between unlike species, so NH3 and H2O are hindered too much. In 5678 of our rev-vdW-DF2 calculations of a fragment or a saddle in a layer of another, made after this rule was chosen, the mean rise was 0.52 eV, and 0.80 eV by this rule, whose mean error was 0.50 eV (77% of the rises' mean size). 40% of those layers were of O, CO, Cl or F, and 75% on pure metals. A full layer can jam, since a step's products need their whole size in it, which can give a false lack of growth. Growth can be very sensitive to those sizes: making one residue 7% smaller cut one cycle's a hundredfold, and giving fragments that differ only in H their own sizes, in place of one, moved some onsets by over 200 K, in several functionals alike. The model also assumes that H crowds only H, that bare metal atoms crowd only each other, that a co-reactant's own O, N, halogen, Si, B, Al or Zn species crowd only each other (but for O beside a halide or oxide precursor), and that all the rest crowd each other. In DFT's layers those groups do crowd each other. The assumption stands in for a real layer's defects and for reactions on top of it, so the groups' amounts can add up to more than a real face holds. One further run has a single group. Where a layer was calculated in two cells, and its lone fragment binds more strongly in the wider one than in the narrower, that gain is left out, as is any smaller repulsion."}, "checks_against_measurements": ["This model missed our pass mark against published processes (70% of each outcome right, and temperatures within 50 K, better than guessing their median and 75% in order). So did an earlier version, whose cases guided its changes. It ran at its own doses, on flat faces, and is fitted to no case, but wasn't built blind to any. Growth counted, self-limited or not, at any temperature that the paper tried, unless one foreign solid stayed favoured. The figures are rev-vdW-DF2's. Its new cases are too few for a pass. Of 6 processes that grew the metal, it grew it in 3, but all of those are just old cases with one more dose. In 6 that grew an oxide or a nitride, it grew no metal, but nothing else either. For 7 precursors, its temperatures of decomposition were a mean 219 K from the published ones (42% of the absolute temperature; +162 K with its sign), or 120 K (23%; +40 K) if their carbon can become graphite, against 85 K for guessing their median. Many of the published ones are only upper bounds, and one is disputed. On the old cases, which are no test of the changes, it grew the metal in 19 of the 24 that did (RPBE in 4, and rev-vdW-DF2 in 2 if every adsorbate crowds every other), and wrongly in 3 of the 11 that didn't. It was off by 78 K (16%; +58 K) in 18 lowest reported temperatures of growth, against 47 K for guessing, and by 267 K (50%; +255 K) in 8 of decomposition, or 126 K (24%; +37 K) with graphite, against 86 K. Temperatures outside 50 to 650 °C count as those ends, and without graphite 9 of the 15 precursors didn't decompose below 650 °C. Most of the processes that grew the metal burn the ligands of Ru, Rh or Ir, and none confirms the model's growth from a chloride, or of a silicide or an aluminide.", "The model also missed our pass mark on published processes for Co, Cu, Ni, Pt, W and four nitrides, with no silicide or aluminide among them. They were listed beforehand, but the model was then changed after runs on closely related cycles, and a few weren't calculated. In rev-vdW-DF2 it grew the metal in 13 of 15 that did (7 if every adsorbate crowds every other, and 4 in RPBE), though two of those were only a Cu precursor's own decomposition. The count stayed at 13 until more of nitrogen's steps were added, which made it 14, but that came after these results had been seen, so the gain is no test. It grew the metal in just 2 of 12 more that had been set aside as poorer tests. It grew a conducting nitride in 2 of 10 that did, and only from 450 °C. Of 28 that gave an oxide, another nitride or nothing, it wrongly grew the conductor in 11 (4 with that crowding), and nothing in 14. With O₂ or O₃ as the only co-reactant, all 12 processes of Co, Cu, Ni and W really gave oxides, but it gave the metal in 7. It was off by a mean 122 K (23% of the absolute temperature; +89 K with its sign) in 11 lowest reported temperatures of growth, most of all on the nitrides, against 79 K for guessing their median. In 11 temperatures of decomposition, many only bounds and none on Cu or Ni, it was off by 264 K (51%; +264 K), or 135 K (26%; +84 K) with graphite, against 66 K. Those figures count as 650 °C the 2 that didn't grow below that, and the 7 that didn't decompose (1 with graphite).", "Against the tabulated enthalpies of 26 whole reactions of 12 precursors (halides, carbonyls and RuO₄), for each molecule of precursor, the mean absolute error was 1.57 eV (47% of the mean size) in rev-vdW-DF2, 1.59 (47%) in r²SCAN+rVV10, 1.94 (57%) in optB88-vdW and 1.76 (52%) in RPBE. Every one was too far uphill in every method, so the methods' spread doesn't show this error. VASP repeated three of them in all but RPBE, and was a further 0.05 to 0.36 eV uphill (2% to 13% of the error). In rev-vdW-DF2, 93 differences between them of over 0.3 eV (5.1 on average) were 15% off, and 95% had the right sign. So rev-vdW-DF2 missed our pass mark (0.5 eV and 15%). For 3 that burn two precursors' ligands, the mean absolute error was 5.53 eV (8.9% of the mean size) in rev-vdW-DF2, 4.46 (7.1%) in r²SCAN+rVV10, 5.67 (9.1%) in optB88-vdW and 4.88 (7.8%) in RPBE. So rev-vdW-DF2 missed our pass mark (the same).", "Against 15 barriers of small molecules on Ru, Rh, Ir and NiAl, derived from measurements (three are those of functionals that match molecular beams, one of them RPBE), the mean absolute error was 0.41 eV (46% of the mean size) in rev-vdW-DF2, 0.50 (55%) in r²SCAN+rVV10, 0.35 (39%) in optB88-vdW and 0.16 (18%) in RPBE. On average rev-vdW-DF2 put the 7 from the gas 0.56 eV (77%) too low, the 5 splittings on the surface 0.29 eV (31%) too low and the 3 recombinations 0.28 eV (22%) too high. In rev-vdW-DF2, 29 differences between them of over 0.2 eV (0.87 on average) were 58% off, and 86% had the right sign. So rev-vdW-DF2 missed our pass mark (0.2 eV and 25%, with differences under 50% off and 85% right in sign). RPBE met it. Trends between faces are barely tested. No measured case had a halogen, a precursor or a large ligand, or was on Mo or a silicide.", "Against 9 binding energies of H, O and small molecules on Ru, Rh and Ir, derived from measurements, the mean absolute error was 0.33 eV (29% of the mean size) in rev-vdW-DF2, 0.49 (43%) in r²SCAN+rVV10, 0.33 (29%) in optB88-vdW and 0.29 (25%) in RPBE. In rev-vdW-DF2, all of them were too strong. RPBE's error is mostly that of NH₃ and two alkanes, which it binds too weakly or not at all. In rev-vdW-DF2, 7 differences between them of over 0.2 eV (0.61 on average) were 25% off, and 100% had the right sign. So rev-vdW-DF2 missed our pass mark (0.2 eV and 25%, with differences under 50% off and 85% right in sign). Trends between faces are barely tested. No measured case had a halogen, a precursor or a large ligand, or was on Mo or a compound."], "this_network": {"fragments": 80, "steps": {"with a saddle": 124, "with no saddle on their lowest proposed path": 3, "with an estimated top": 2, "dropped, since a fragment of theirs falls apart by itself": 3, "left out for want of a value": 1}, "layers": 18, "left_out": ["SiCl* + H* → HCl* + Si*"]}, "how_steps_are_given": "Each functional's list is the reaction energy and the barrier (electronic, in eV), and log10 of the rate constant per second at 200, 300 and 400 °C. All are for the bare face, and count from reactants that lie apart, so crowding changes them. A rate is the constant times each reactant's coverage, and a landing's is for one site at its dose's pressure. The bonds and the prefactor are rev-vdW-DF2's, and the prefactor goes with the electronic barrier at 300 °C. The lists of fastest steps rank only scissions, chosen transfers and desorption, and not additions or most other reverse steps, which may be faster.", "cycle": {"simulation": "rev-vdW-DF2's at 475 °C", "outcome": "self-limited growth, with solid SiC favoured", "its last cycle's balance for each Ti atom, to two figures, without traces but with side reactions, which an endless supply of gas can make huge": "1.3 Ti(N(CH3)2)2Cl2(g) + 74 SiH2Cl2(g) → TiSi2(s) + 0.29 TiCl4(g) + 2.5 CH3NCH2(g) + 72 SiCl2(g) + 0.045 C2H2(g) + 0.099 HCN(g) + 73 H2(g) + 5.4 HCl(g)", "route": "One closed route along that cycle's net flows, for one unit of TiSi2. Others run beside it, so its net reaction needn't be the balance.", "net": {"reaction": "Ti(N(CH3)2)2Cl2(g) + 3 SiH2Cl2(g) → TiSi2(s) + 2 CH3NCH2(g) + SiCl2(g) + H2(g) + 6 HCl(g)", "electronic energy, and free energy at 200, 300 and 400 °C with each gas at 1 bar, in eV": {"rev-vdW-DF2": [8.67, 4.44, 3.67, 2.89], "r²SCAN+rVV10": [9.71, 5.48, 4.71, 3.93], "optB88-vdW": [9.35, 5.13, 4.35, 3.57], "RPBE": [8.22, 4.0, 3.22, 2.44]}, "agreement": "The functionals agree on the sign at 300 °C, where they differ by up to 1.49 eV, or 37% of its mean size.", "by_other_methods": {"about": "Enthalpy at 298 K, partly from measurement. The gases and the solid's free atoms are in each method, in Gaussians, with rev-vdW-DF2's vibrations. The atoms condense by their elements' measured enthalpies of sublimation (CRC Handbook, 2000), and a compound forms from its elements in rev-vdW-DF2. It has no spin–orbit coupling, whose lowering of a heavy atom would put deposition further downhill. No rate or simulation uses it. Against the tabulated enthalpies of 12 reductions of gaseous halides and oxides by H₂, the mean absolute error was 0.46 eV (20% of the mean size) in ωB97M-V, 0.55 (23%) in ωB97M(2) and 0.35 (15%) in CCSD(T). So ωB97M-V missed our pass mark (0.5 eV and 15%). On the 26 reactions by which the slabs' methods were checked, the mean absolute error was 0.72 eV (21% of the mean size) in ωB97M-V, 0.85 (25%) in ωB97M(2) and 0.32 (9.4%) in CCSD(T). On the 3 that burn ligands, the mean absolute error was 1.68 eV (2.7% of the mean size) in ωB97M-V, 1.68 (2.7%) in ωB97M(2) and 0.32 (2.1%) in CCSD(T) (on the 1 that gave a value). No scored case had Rh or Ir.", "enthalpy_at_25_°C_eV": {"CCSD(T)": 8.06, "ωB97M-V": 7.67, "ωB97M(2)": 8.08}}}, "doses": [{"dose": "Ti(N(CH3)2)2Cl2", "sum": "Ti(N(CH3)2)2Cl2(g) + 3 Si* → TiSi2(s) + 2 CH3NCH2(g) + SiCl2(g) + H2(g)", "steps": [{"step": "Ti(N(CH3)2)2Cl2(g) → Ti(N(CH3)2)2Cl2*", "rev-vdW-DF2": [-3.3, 0.0, 3.7, 3.7, 3.7], "r²SCAN+rVV10": [-3.55, 0.0, 3.7, 3.7, 3.7], "optB88-vdW": [-3.34, 0.0, 3.7, 3.7, 3.7], "RPBE": [-0.91, 0.0, 3.7, 2.7, 1.7]}, {"step": "Ti(N(CH3)2)2Cl2* → Ti(N(CH3)2)2Cl* + Cl*", "rev-vdW-DF2": [-0.9, 0.52, 7.9, 8.9, 9.6], "r²SCAN+rVV10": [-0.91, 0.64, 6.6, 7.8, 8.7], "optB88-vdW": [-0.98, 0.49, 8.2, 9.1, 9.7], "RPBE": [-1.3, 0.33, 10.0, 10.6, 11.0], "bonds_at_the_saddle": "Ti–Cl 2.82 Å", "log10_prefactor": 13.4}, {"step": "Ti(N(CH3)2)2Cl* → Ti(N(CH3)2)2* + Cl*", "rev-vdW-DF2": [0.02, 0.93, 4.1, 5.8, 6.9], "r²SCAN+rVV10": [0.1, 1.02, 3.1, 5.0, 6.3], "optB88-vdW": [0.06, 0.95, 3.9, 5.6, 6.8], "RPBE": [-0.01, 0.75, 6.0, 7.4, 8.3], "bonds_at_the_saddle": "Ti–Cl 3.86 Å", "log10_prefactor": 13.9}, {"step": "Ti(N(CH3)2)2* → Ti(CH3NCH2)(N(CH3)2)* + H*", "rev-vdW-DF2": [0.17, 0.48, 8.2, 8.8, 9.3], "r²SCAN+rVV10": [0.2, 0.53, 7.6, 8.3, 8.9], "optB88-vdW": [0.17, 0.55, 7.4, 8.2, 8.8], "RPBE": [0.21, 0.66, 6.2, 7.2, 7.9], "bonds_at_the_saddle": "C–H 1.77 Å", "log10_prefactor": 13.0}, {"step": "Ti(CH3NCH2)(N(CH3)2)* → Ti(N(CH3)2)* + CH3NCH2*", "rev-vdW-DF2": [0.89, 1.59, -4.1, -1.2, 0.8], "r²SCAN+rVV10": [0.96, 1.82, -6.5, -3.2, -0.9], "optB88-vdW": [0.96, 1.65, -4.8, -1.8, 0.3], "RPBE": [1.04, 1.82, -6.5, -3.2, -0.9], "bonds_at_the_saddle": "Ti–N 2.77 Å", "log10_prefactor": 12.8}, {"step": "Ti(N(CH3)2)* → Ti(CH3NCH2)* + H*", "rev-vdW-DF2": [0.27, 0.58, 7.7, 8.6, 9.2], "r²SCAN+rVV10": [0.29, 0.6, 7.5, 8.4, 9.0], "optB88-vdW": [0.28, 0.64, 7.1, 8.0, 8.7], "RPBE": [0.26, 0.63, 7.2, 8.1, 8.8], "bonds_at_the_saddle": "C–H 1.53 Å", "log10_prefactor": 13.7}, {"step": "Ti(CH3NCH2)* → Ti* + CH3NCH2*", "note": "Its lowest proposed path had no saddle. Any further barrier is the height of a pose on that path over the lowest one.", "rev-vdW-DF2": [0.35, 0.7, 5.8, 7.1, 8.1], "r²SCAN+rVV10": [0.35, 0.72, 5.6, 7.0, 8.0], "optB88-vdW": [0.38, 0.69, 5.8, 7.2, 8.2], "RPBE": [0.56, 0.78, 5.0, 6.5, 7.5], "log10_prefactor": 13.3}, {"step": "CH3NCH2* → CH3NCH2(g)", "times": "2", "rev-vdW-DF2": [2.22, 2.22, -4.5, -0.5, 2.2], "r²SCAN+rVV10": [2.39, 2.39, -6.3, -2.0, 0.9], "optB88-vdW": [2.22, 2.22, -4.5, -0.5, 2.2], "RPBE": [1.25, 1.25, 5.9, 8.0, 9.5], "log10_prefactor": 19.0}, {"step": "Cl* + Si* → SiCl*", "rev-vdW-DF2": [1.02, 1.03, 1.0, 3.0, 4.3], "r²SCAN+rVV10": [0.97, 0.98, 1.5, 3.3, 4.6], "optB88-vdW": [1.07, 1.07, 0.5, 2.6, 4.0], "RPBE": [0.91, 0.93, 2.1, 3.8, 5.1], "bonds_at_the_saddle": "Si–Cl 2.11 Å", "log10_prefactor": 12.0}, {"step": "SiCl* + Cl* → SiCl2*", "rev-vdW-DF2": [0.21, 0.23, 9.3, 9.7, 10.0], "r²SCAN+rVV10": [0.21, 0.23, 9.2, 9.7, 10.0], "optB88-vdW": [0.27, 0.27, 8.8, 9.3, 9.7], "RPBE": [0.42, 0.43, 7.2, 8.0, 8.5], "bonds_at_the_saddle": "Si–Cl 2.56 Å", "log10_prefactor": 11.7}, {"step": "SiCl2* → SiCl2(g)", "rev-vdW-DF2": [3.43, 3.43, -18.3, -12.2, -7.9], "r²SCAN+rVV10": [3.86, 3.86, -23.0, -16.0, -11.1], "optB88-vdW": [3.34, 3.34, -17.4, -11.4, -7.2], "RPBE": [2.53, 2.53, -8.8, -4.3, -1.1], "log10_prefactor": 18.0}, {"step": "2 H* → H2*", "rev-vdW-DF2": [0.09, 0.53, 7.7, 8.7, 9.4], "r²SCAN+rVV10": [0.08, 0.51, 8.0, 8.9, 9.5], "optB88-vdW": [0.07, 0.58, 7.2, 8.2, 9.0], "RPBE": [0.02, 0.5, 8.0, 8.9, 9.6], "bonds_at_the_saddle": "H–H 1.12 Å", "log10_prefactor": 13.3}, {"step": "H2* → H2(g)", "rev-vdW-DF2": [0.39, 0.39, 10.4, 10.9, 11.3], "r²SCAN+rVV10": [0.43, 0.43, 9.9, 10.5, 11.0], "optB88-vdW": [0.38, 0.38, 10.4, 11.0, 11.3], "RPBE": [0.17, 0.17, 12.7, 12.8, 12.9], "log10_prefactor": 14.3}, {"step": "Ti* → Ti(s)", "reaction_energy_eV": {"rev-vdW-DF2": -0.28, "r²SCAN+rVV10": -0.21, "optB88-vdW": -0.27, "RPBE": -0.27}}, {"step": "1/2 Ti(s) + Si* → 1/2 TiSi2(s)", "times": "2", "reaction_energy_eV": {"rev-vdW-DF2": -0.21, "r²SCAN+rVV10": -0.22, "optB88-vdW": -0.13, "RPBE": -0.18}}]}, {"dose": "SiH2Cl2", "sum": "3 SiH2Cl2(g) → 6 HCl(g) + 3 Si*", "steps": [{"step": "SiH2Cl2(g) → SiH2Cl2*", "times": "3", "rev-vdW-DF2": [-1.65, 0.0, 4.9, 4.9, 4.8], "r²SCAN+rVV10": [-1.66, 0.0, 4.9, 4.9, 4.8], "optB88-vdW": [-1.58, 0.0, 4.9, 4.9, 4.8], "RPBE": [-0.65, 0.0, 4.9, 4.9, 4.8]}, {"step": "SiH2Cl2* → SiHCl2* + H*", "times": "3", "rev-vdW-DF2": [-0.55, 0.0, 12.5, 12.4, 12.4], "r²SCAN+rVV10": [-0.48, 0.0, 12.5, 12.5, 12.5], "optB88-vdW": [-0.56, 0.0, 12.4, 12.4, 12.4], "RPBE": [-0.4, 0.0, 12.5, 12.5, 12.4], "bonds_at_the_saddle": "Si–H 1.81 Å", "log10_prefactor": 12.4}, {"step": "SiHCl2* → SiHCl* + Cl*", "times": "3", "note": "Its lowest proposed path had no saddle. Any further barrier is the height of a pose on that path over the lowest one.", "rev-vdW-DF2": [-0.87, 0.0, 12.9, 12.7, 12.6], "r²SCAN+rVV10": [-1.06, 0.0, 13.0, 13.1, 13.1], "optB88-vdW": [-0.85, 0.0, 12.4, 12.4, 12.3], "RPBE": [-0.94, 0.0, 13.0, 13.1, 13.1], "log10_prefactor": 12.7}, {"step": "SiHCl* → SiCl* + H*", "times": "3", "note": "In DFT further bonds parted beyond its top.", "rev-vdW-DF2": [0.33, 0.37, 9.5, 10.2, 10.6], "r²SCAN+rVV10": [0.37, 0.49, 8.3, 9.2, 9.8], "optB88-vdW": [0.33, 0.38, 9.4, 10.1, 10.5], "RPBE": [0.2, 0.4, 9.2, 9.9, 10.4], "bonds_at_the_saddle": "Si–H 2.22 Å", "log10_prefactor": 13.4}, {"step": "SiCl* → Cl* + Si*", "times": "3", "rev-vdW-DF2": [-1.02, 0.01, 12.1, 12.1, 12.1], "r²SCAN+rVV10": [-0.97, 0.02, 12.0, 12.0, 12.0], "optB88-vdW": [-1.07, 0.01, 12.1, 12.1, 12.1], "RPBE": [-0.91, 0.02, 12.0, 12.0, 12.1], "bonds_at_the_saddle": "Si–Cl 2.11 Å", "log10_prefactor": 12.2}, {"step": "Cl* + H* → HCl(g)", "times": "6", "note": "No minimum was found for HCl*, whose pieces stand for it.", "rev-vdW-DF2": [2.25, 2.25, -8.7, -4.5, -1.7], "r²SCAN+rVV10": [2.33, 2.33, -9.5, -5.2, -2.3], "optB88-vdW": [2.33, 2.33, -9.5, -5.2, -2.2], "RPBE": [1.76, 1.76, -3.4, -0.2, 2.0], "log10_prefactor": 15.3}]}]}, "competing_reactions": {"fastest_steps_of_each_reactant_and_ligand": {"Ti(N(CH3)2)2Cl2*": [{"step": "Ti(N(CH3)2)2Cl2* → Ti(N(CH3)2)2Cl* + Cl*", "values": "as above"}, {"step": "Ti(N(CH3)2)2Cl2* → Ti(N(CH3)2)Cl2* + N(CH3)2*", "rev-vdW-DF2": [-0.84, 0.45, 8.0, 8.8, 9.4], "r²SCAN+rVV10": [-0.79, 0.48, 7.7, 8.6, 9.2], "optB88-vdW": [-0.86, 0.45, 8.0, 8.8, 9.4], "RPBE": [-1.3, 0.45, 8.0, 8.8, 9.4], "bonds_at_the_saddle": "Ti–N 2.80 Å", "log10_prefactor": 12.8}, {"step": "Ti(N(CH3)2)2Cl2* → Ti(CH3NCH2)(N(CH3)2)Cl2* + H*", "rev-vdW-DF2": [-0.11, 0.97, 5.2, 6.7, 7.8], "r²SCAN+rVV10": [-0.05, 1.14, 3.3, 5.2, 6.5], "optB88-vdW": [-0.08, 1.02, 4.6, 6.2, 7.4], "RPBE": [0.04, 1.02, 4.7, 6.3, 7.4], "bonds_at_the_saddle": "C–H 2.03 Å", "log10_prefactor": 15.2}, {"step": "Ti(N(CH3)2)2Cl2* → Ti(N(CH3)2)2Cl2(g)", "rev-vdW-DF2": [3.3, 3.3, -12.9, -6.9, -2.7], "r²SCAN+rVV10": [3.55, 3.55, -15.6, -9.2, -4.7], "optB88-vdW": [3.34, 3.34, -13.3, -7.3, -3.0], "RPBE": [0.91, 0.91, 12.6, 13.1, 13.1], "log10_prefactor": 22.1}], "SiH2Cl2*": [{"step": "SiH2Cl2* → SiHCl2* + H*", "values": "as above"}, {"step": "SiH2Cl2* → SiH2Cl* + Cl*", "rev-vdW-DF2": [-1.15, 0.36, 8.8, 9.5, 10.0], "r²SCAN+rVV10": [-1.28, 0.44, 7.9, 8.8, 9.4], "optB88-vdW": [-1.16, 0.31, 9.3, 9.9, 10.3], "RPBE": [-1.25, 0.31, 9.3, 9.9, 10.3], "bonds_at_the_saddle": "Si–Cl 3.73 Å", "log10_prefactor": 12.6}, {"step": "SiH2Cl2* → SiH2Cl2(g)", "rev-vdW-DF2": [1.65, 1.65, -0.8, 2.1, 4.2], "r²SCAN+rVV10": [1.66, 1.66, -1.0, 2.0, 4.1], "optB88-vdW": [1.58, 1.58, -0.2, 2.7, 4.7], "RPBE": [0.65, 0.65, 9.7, 10.9, 11.6], "log10_prefactor": 16.6}], "N(CH3)2*": [{"step": "N(CH3)2* → CH3NCH2* + H*", "rev-vdW-DF2": [-0.03, 1.08, 1.3, 3.1, 4.3], "r²SCAN+rVV10": [-0.08, 1.05, 1.7, 3.4, 4.6], "optB88-vdW": [0.04, 1.2, 0.1, 2.1, 3.4], "RPBE": [0.3, 1.47, -2.8, -0.4, 1.4], "bonds_at_the_saddle": "C–H 1.64 Å", "log10_prefactor": 12.6}]}, "the_precursor_alone": {"about": "One dose and purge of the precursor on the clean face at 400 °C, in rev-vdW-DF2's simulation.", "gases_given_off_less_taken_up_per_nm2": {"H2(g)": 7.2, "CH3NCH2(g)": 5.1, "Ti(N(CH3)2)2Cl2(g)": -4.7, "HCN(g)": 1.8, "TiCl4(g)": 0.43, "HN(CH3)2(g)": 0.076, "HCl(g)": 0.024}, "left_on_each_nm2": {"TiCl3*": 2.4, "SiN(CH3)2*": 2.3, "Si*": 1.1, "C2*": 0.98, "TiCl2*": 0.27, "N*": 0.091}, "one_of_its_routes": "1/3 TiSi2(s) + Ti(N(CH3)2)2Cl2(g) → 2/3 TiSi(s) + 2/3 TiCl3* + 2 CH3NCH2(g) + H2(g)", "steps": [{"step": "Ti(N(CH3)2)2Cl2(g) → Ti(N(CH3)2)2Cl2*", "values": "as above"}, {"step": "Ti(N(CH3)2)2Cl2* → Ti(N(CH3)2)2Cl* + Cl*", "times": "1/3", "values": "as above"}, {"step": "Ti(N(CH3)2)2Cl2* → Ti(N(CH3)2)Cl2* + N(CH3)2*", "times": "2/3", "values": "as above"}, {"step": "Ti(N(CH3)2)2Cl* → Ti(N(CH3)2)2* + Cl*", "times": "1/3", "values": "as above"}, {"step": "Ti(N(CH3)2)2* → Ti(CH3NCH2)(N(CH3)2)* + H*", "times": "1/3", "values": "as above"}, {"step": "Ti(CH3NCH2)(N(CH3)2)* → Ti(N(CH3)2)* + CH3NCH2*", "times": "1/3", "values": "as above"}, {"step": "Ti(N(CH3)2)Cl2* → TiCl2* + N(CH3)2*", "times": "2/3", "rev-vdW-DF2": [0.22, 1.15, -0.6, 1.6, 3.1], "r²SCAN+rVV10": [0.33, 1.26, -1.8, 0.6, 2.2], "optB88-vdW": [0.21, 1.14, -0.5, 1.6, 3.1], "RPBE": [0.06, 1.25, -1.6, 0.7, 2.3], "bonds_at_the_saddle": "Ti–N 2.90 Å", "log10_prefactor": 11.6}, {"step": "Ti(N(CH3)2)* → Ti(CH3NCH2)* + H*", "times": "1/3", "values": "as above"}, {"step": "Ti(CH3NCH2)* → Ti* + CH3NCH2*", "times": "1/3", "values": "as above"}, {"step": "N(CH3)2* → CH3NCH2* + H*", "times": "4/3", "values": "as above"}, {"step": "CH3NCH2* → CH3NCH2(g)", "times": "2", "values": "as above"}, {"step": "TiCl2* + Cl* → TiCl3*", "times": "2/3", "rev-vdW-DF2": [0.17, 0.89, 2.9, 4.5, 5.7], "r²SCAN+rVV10": [0.11, 0.93, 2.4, 4.1, 5.4], "optB88-vdW": [0.17, 0.94, 2.3, 4.0, 5.3], "RPBE": [0.16, 1.04, 1.3, 3.2, 4.6], "bonds_at_the_saddle": "Ti–Cl 3.29 Å", "log10_prefactor": 12.3}, {"step": "2 H* → H2*", "values": "as above"}, {"step": "H2* → H2(g)", "values": "as above"}, {"step": "Ti* → Ti(s)", "times": "1/3", "values": "as above"}, {"step": "TiSi2(s) → TiSi(s) + Si*", "times": "2/3", "reaction_energy_eV": {"rev-vdW-DF2": -0.51, "r²SCAN+rVV10": -0.6, "optB88-vdW": -0.61, "RPBE": -0.53}}, {"step": "1/2 Ti(s) + Si* → 1/2 TiSi2(s)", "times": "2/3", "values": "as above"}]}, "by_thermodynamics": {"about": "Each reactant's most favourable overall reaction by itself or with the film, whatever its rate, among the calculated solids and this network's gases, by rev-vdW-DF2's free energy at 300 °C.", "Ti(N(CH3)2)2Cl2": {"reaction": "11/6 TiSi2(s) + Ti(N(CH3)2)2Cl2(g) → 11/3 SiC(s) + 1/3 TiC(s) + 2 TiN(s) + 1/2 TiCl4(g) + 6 H2(g)", "electronic energy, and free energy at 200, 300 and 400 °C with each gas at 1 bar, in eV": {"rev-vdW-DF2": [-4.0, -7.86, -8.39, -8.93], "r²SCAN+rVV10": [-4.29, -8.15, -8.68, -9.22], "optB88-vdW": [-4.66, -8.53, -9.05, -9.59], "RPBE": [-1.67, -5.54, -6.07, -6.61]}, "agreement": "The functionals agree on the sign at 300 °C, where they differ by up to 2.98 eV, or 37% of its mean size."}, "SiH2Cl2": {"reaction": "1/2 TiSi2(s) + SiH2Cl2(g) → 2 Si(s) + 1/2 TiCl4(g) + H2(g)", "electronic energy, and free energy at 200, 300 and 400 °C with each gas at 1 bar, in eV": {"rev-vdW-DF2": [-0.24, -0.46, -0.5, -0.54], "r²SCAN+rVV10": [-0.2, -0.42, -0.46, -0.5], "optB88-vdW": [-0.43, -0.65, -0.69, -0.73], "RPBE": [-0.13, -0.35, -0.39, -0.43]}, "agreement": "The functionals agree on the sign at 300 °C, where they differ by up to 0.30 eV, or 59% of its mean size."}}, "decomposition_in_the_gas": {"method": "Single points in Gaussian bases in our DFT code, on PBE0-D3(BJ) structures, for the single steps that a search with the learned potential OrbMol-v2 found likeliest. Saddles have transition-state theory's rates, and bonds that break without one a ceiling, from rejoining at every collision. The rates are for 10 Pa of the vapour in 100 Pa of N2, and are forward ones alone, so less is lost where the products rejoin. Surfaces, chains and routes of several steps aren't counted, and can be far faster. Against 5 measured rates of silanes' and aluminium alkyls' eliminations at high pressure, the rates were off by a mean factor of 18.1 in ωB97M-V, 19.8 in PBE0-D3(BJ) and 86.0 in r²SCAN-D4. As free-energy barriers, in ωB97M-V, 8 differences between them of over 0.2 eV (0.68 on average) were 29% off, and 100% had the right sign. So ωB97M-V missed our pass mark (tenfold, with differences under 50% off and 85% right in sign). No transition metal's rate was checked, nor the slowing at low pressure. These rates aren't in the simulation.", "Ti(N(CH3)2)2Cl2": {"fastest_at_400_°C": "Ti(N(CH3)2)2Cl2 → Ti(CH3NCH2)Cl2 + HN(CH3)2", "log10 of the calculated channels' forward rate per second at 200, 300 and 400 °C": {"ωB97M-V": [-5.5, -2.4, -0.1], "PBE0-D3(BJ)": [-4.7, -1.2, 0.9], "r²SCAN-D4": [-6.1, -1.7, 0.5], "ωB97M(2)": [-5.4, -2.3, -0.1], "CCSD(T)": [-5.7, -2.2, 0.0]}}, "SiH2Cl2": {"fastest_at_400_°C": "SiH2Cl2 → SiHCl + HCl", "log10 of the calculated channels' forward rate per second at 200, 300 and 400 °C": {"ωB97M-V": [-18.9, -13.3, -9.4], "PBE0-D3(BJ)": [-17.4, -12.1, -8.4], "r²SCAN-D4": [-18.2, -12.7, -8.9], "ωB97M(2)": [-19.7, -14.0, -10.0], "CCSD(T)": [-19.3, -13.6, -9.7]}}}}, "simulated_growth": {"about": "Simulated every 25 °C. Growth is the metal's atoms a nm² in the last cycle, and counts from 0.15. It's unlimited, as in chemical vapour deposition, if it's over 30 or if a dose of the precursor by itself still deposits over a quarter as much after 200 to 1,900 s of it, on the shared steps, which lack any traps or routes that this cycle's add. That deposit may then still be changing, by tenfold or more. What one reactant deposits otherwise is named at about that share, and etching is a net loss of the metal. Such rates assume an endless supply of gas. Self-limited growth needn't be saturated, since the cycle may clear the residues that stop a reactant by itself. A window is where growth is self-limited, the metal's share of the deposit is within 9 at.% of the film's, the precursor doesn't go on depositing with its residues, and no foreign solid is named. One is named only if it's favoured at the end of every dose (in unlimited growth, of the precursor's), among the elements and the incomplete set of compounds, nearly all binary, that were calculated. The face also has to hold over one atom a nm² of each of its foreign elements, even if only in whole ligands, so a solid may be favoured within a window too. Of several, the one that gains most for each of its atoms is named, though another may be more stable. All four functionals put every checked deposition from a halide, a carbonyl or RuO4 too far uphill, by about half of its enthalpy's mean size, so a lack of growth, or etching, may be false even where they agree.", "doubt": "Any metal from the precursor by itself grows at this compound face's rates, though it would soon cover the face, so such growth may be false. The precursor's carbon has no sink in the model's main runs, so any that stays shuts the face, and limits the growth by assumption. A lack of deposition by the precursor alone, or a window's upper end, is therefore no sign that it's stable. In the other limit, if its carbon can also become graphite with no barrier, which may be too easy, the precursor alone first goes on depositing at 500 °C in rev-vdW-DF2. Only bare C atoms and chains become graphite, so any other fragments can jam the face, and delay that by over 100 K. Near or below the simulated amounts of Si*, DFT's layers rebuild the face or react, so their saturation is unsure, and a real face may go on reacting.", "rev-vdW-DF2": {"outcomes": {"50 to 125 °C": "no growth of TiSi2, with solid SiC favoured", "150 to 175 °C": "no growth of TiSi2", "200 to 450 °C": "no growth of TiSi2, with solid SiC favoured", "475 °C": "self-limited growth, with solid SiC favoured", "500 to 650 °C": "self-limited growth, with solid C favoured; the precursor by itself deposits more if its residues can form TiC"}, "°C": [100, 150, 200, 250, 300, 350, 400], "Ti in a cycle": [0, 0, 0, 0, 0.015, 0.065, 0.06], "Si in a cycle": [0, 0, 0, 0, 0.029, 0.13, 0.12], "Ti from the precursor alone, with no sink for its carbon": [0, 0, 0, 0.0061, 0.013, 0, 0], "Ti from the precursor alone, if its residues can form solids, and its carbon graphite, with no barrier": [0, 0, 0, 0.0068, 0.027, 0, 0], "still_changing_in_the_last_cycle": "350 to 425 °C", "earlier_cycles_that_did_grow_where_the_last_doesn't,_if_ten_or_more": {"375 °C": 57, "400 °C": 51}, "C left in broken ligands by its first dose": [4.6, 4.8, 7.0, 8.0, 8.1, 7.0, 6.6], "at_400_°C_where_the_cycles_give_no_growth": {"left_on_each_nm2": {"Si*": 14, "C2*": 7.5, "N*": 0.81}, "most_limiting_step": "Ti(N(CH3)2)2Cl2* → Ti(N(CH3)2)2Cl* + Cl*, in the dose and purge of Ti(N(CH3)2)2Cl2. Its barrier on the bare face is 0.52 eV. Made ten times faster both ways, it raises the growth a few cycles later from 0.056 to 0.11, the most of 30 tried that pile up no residue. Over the last 20 of 200 more cycles the mean growth is 0.074 with that haste, and 0.032 without."}}, "r²SCAN+rVV10": {"outcomes": {"50 to 150 °C": "no growth of TiSi2, with solid SiC favoured", "175 °C": "no growth of TiSi2", "200 to 550 °C": "no growth of TiSi2, with solid SiC favoured", "575 °C": "no growth of TiSi2, with solid SiC favoured; the precursor by itself deposits more if its residues can form TiC", "600 to 650 °C": "self-limited growth, with solid C favoured; the precursor by itself deposits more if its residues can form TiC"}, "°C": [100, 150, 200, 250, 300, 350, 400], "Ti in a cycle": [0, 0, 0, 0, 0, 0.0098, 0.0073], "Si in a cycle": [0, 0, 0, 0, 0, 0.02, 0.015], "Ti from the precursor alone, with no sink for its carbon": [0, 0, 0, 0, 0, 0.029, 0.007], "Ti from the precursor alone, if its residues can form solids, and its carbon graphite, with no barrier": [0, 0, 0, 0, 0, 0.024, 0.08], "still_changing_in_the_last_cycle": "375 to 400 and 600 to 650 °C", "C left in broken ligands by its first dose": [4.7, 4.7, 5.2, 7.2, 7.9, 8.0, 7.6], "at_400_°C_where_the_cycles_give_no_growth": {"left_on_each_nm2": {"Si*": 14, "C2*": 6.4, "N*": 3.2}, "most_limiting_step": "None was found within a few cycles, but making CH3NCH2* → CH3NCH2(g) ten times faster both ways helps later. Over the last 20 of 200 more cycles the mean growth is 0.0026 with that haste, and 0.00027 without. No other step was followed so long."}}, "optB88-vdW": {"outcomes": {"50 to 100 °C": "no growth of TiSi2, with solid SiC favoured", "125 to 200 °C": "no growth of TiSi2", "225 to 400 °C": "no growth of TiSi2, with solid SiC favoured", "425 °C": "self-limited growth, with solid SiC favoured", "450 to 600 °C": "self-limited growth, with solid C favoured", "625 °C": "self-limited growth, with solid C favoured; a dose converts or removes nearly all of the main solid within reach, so the amounts may depend on that assumed depth; the precursor by itself deposits more if its residues can form TiC", "650 °C": "self-limited growth, with solid SiC favoured; a dose converts or removes nearly all of the main solid within reach, so the amounts may depend on that assumed depth; the precursor by itself deposits more if its residues can form TiC"}, "°C": [100, 150, 200, 250, 300, 350, 400], "Ti in a cycle": [0, 0, 0, 0, 0.0075, 0.036, 0.14], "Si in a cycle": [0, 0, 0, 0, 0.015, 0.072, 0.29], "Ti from the precursor alone, with no sink for its carbon": [0, 0, 0, 0, 0.029, 0, 0], "the same if its residues can form solids": [0, 0, 0, 0, 0.024, 0.081, 0.0056], "Ti from the precursor alone, if its residues can form solids, and its carbon graphite, with no barrier": [0, 0, 0, 0, 0.021, 0.051, 0.0056], "still_changing_in_the_last_cycle": "350 to 450 °C", "earlier_cycles_that_did_grow_where_the_last_doesn't,_if_ten_or_more": {"375 °C": 28, "400 °C": 96}, "C left in broken ligands by its first dose": [4.5, 4.8, 7.7, 7.5, 7.5, 7.1, 5.7], "at_400_°C_where_the_cycles_give_no_growth": {"left_on_each_nm2": {"Si*": 14, "C2*": 6.5, "N*": 2.0, "TiCl3*": 0.082}, "most_limiting_step": "Ti(CH3NCH2)(N(CH3)2)* → Ti(N(CH3)2)* + CH3NCH2*, in the dose and purge of Ti(N(CH3)2)2Cl2. Its barrier on the bare face is 1.65 eV. Made ten times faster both ways, it raises the growth a few cycles later from 0.13 to 0.22, the most of 28 tried that pile up no residue. Over the last 20 of 200 more cycles the mean growth is 0.21 with that haste, and 0.059 without."}}, "RPBE": {"outcomes": {"50 to 525 °C": "no growth of TiSi2", "550 to 600 °C": "no growth of TiSi2, with solid SiC favoured", "625 to 650 °C": "self-limited growth, with solid SiC favoured"}, "°C": [100, 150, 200, 250, 300, 350, 400], "Ti in a cycle": [0, 0, 0, 0, 0, 0, 0.011], "Si in a cycle": [0, 0, 0, 0, 0, 0.0099, 0.022], "Ti from the precursor alone, with no sink for its carbon": [0, 0, 0, 0, 0, 0.013, 0.0064], "Ti from the precursor alone, if its residues can form solids, and its carbon graphite, with no barrier": [0, 0, 0, 0, 0, 0.013, 0.0066], "still_changing_in_the_last_cycle": "575 to 650 °C", "C left in broken ligands by its first dose": [1.5, 1.4, 1.2, 1.1, 0.97, 0.81, 0.41], "at_400_°C_where_the_cycles_give_no_growth": {"left_on_each_nm2": {"Si*": 14, "Cl*": 1.6, "C2*": 0.092}, "most_limiting_step": "Ti(N(CH3)2)2Cl2* → Ti(N(CH3)2)2Cl* + Cl*, in the dose and purge of Ti(N(CH3)2)2Cl2. Its barrier on the bare face is 0.33 eV. Made ten times faster both ways, it raises the growth a few cycles later from 0.011 to 0.047, the most of 25 tried that pile up no residue. Over the last 20 of 200 more cycles the mean growth is 0.046 with that haste, and 0.011 without."}}, "rev-vdW-DF2, if every adsorbate crowds every other": {"50 to 650 °C": "no growth of TiSi2"}, "rev-vdW-DF2, if a metal atom can join or leave the film with one halogen, as at a kink": {"50 to 125 °C": "no growth of TiSi2, with solid SiC favoured", "150 to 175 °C": "no growth of TiSi2", "200 to 425 °C": "no growth of TiSi2, with solid SiC favoured", "450 °C": "no growth of TiSi2, with solid SiC favoured; the precursor by itself deposits more if its residues can form TiC", "475 °C": "self-limited growth, with solid SiC favoured; the precursor by itself deposits more if its residues can form TiC", "500 to 650 °C": "self-limited growth, with solid C favoured; the precursor by itself deposits more if its residues can form TiC"}}, "one_simulated_cycle": {"about": "Cycle 100 of rev-vdW-DF2's simulation at 475 °C, on each nm². Only the largest amounts are given.", "doses": [{"dose": "Ti(N(CH3)2)2Cl2", "gases_given_off_less_taken_up": {"CH3NCH2(g)": 0.49, "H2(g)": 0.29, "Ti(N(CH3)2)2Cl2(g)": -0.26, "SiCl2(g)": 0.13, "TiCl4(g)": 0.057, "HCl(g)": 0.015, "HCN(g)": 0.011}, "left_after_its_purge": {"Si*": 14, "C2*": 6.9, "N*": 1.6}, "change_in_solids": {"TiSi2(s)": 0.2}}, {"dose": "SiH2Cl2", "gases_given_off_less_taken_up": {"SiH2Cl2(g)": -15, "SiCl2(g)": 14, "H2(g)": 14, "HCl(g)": 1.1, "C2H2(g)": 0.0088, "HCN(g)": 0.0083}, "left_after_its_purge": {"Si*": 14, "C2*": 6.9, "N*": 1.6}, "change_in_solids": {}}]}, "simulated_window_up_to_400_°C": {"rev-vdW-DF2": "none", "r²SCAN+rVV10": "none", "optB88-vdW": "none", "RPBE": "none", "agreement": "No functional has one.", "rev-vdW-DF2, if every adsorbate crowds every other": "none", "rev-vdW-DF2, if the steps whose tops weren't found have no barrier": "none", "rev-vdW-DF2, if a metal atom can join or leave the film with one halogen, as at a kink": "none"}}